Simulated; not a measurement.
{"title": "Dissociative adsorption, on bare β-Si₃N₄(0001): SiH₂Cl₂ dissociates at its bond to Cl", "sort": "dissociative adsorption", "process": "Steps of this sort occur in chemical vapour and atomic layer deposition. These molecules and this surface are one of many combinations that were calculated for comparison, and need not be a working process.", "equation": "SiH₂Cl₂ → SiH₂Cl* + Cl*", "notation": "A star marks what is bound to the surface.", "surface": "bare β-Si₃N₄(0001)", "molecules": ["SiH₂Cl₂, dichlorosilane (DCS)"], "series": [{"series": "on several surfaces: SiH₂Cl₂ dissociates at its bond to Cl", "what_changes": "the surface", "here": "bare β-Si₃N₄(0001)"}, {"series": "on bare β-Si₃N₄(0001): SiH₂L₂ dissociates at its bond to L", "what_changes": "the ligand L", "here": "Cl"}, {"series": "on bare β-Si₃N₄(0001): a precursor of Si dissociates at its bond to Cl", "what_changes": "the rest of the precursor", "here": "SiH₂Cl₂"}], "method": {"slab": "The slab was cut from the bulk crystal, with five atomic planes. Its lowest layers are held at the bulk's places, and their cut bonds are capped with H. Its top was annealed with the learned potential PET-MAD-S 1.6, and r²SCAN+rVV10 then chose among several forms. The cell has r²SCAN+rVV10's own lattice constants. This is the cleaved face, whose threefold Si and twofold N atoms have states in the gap. The crystal's own narrow channels run straight through the slab, to its held back. For this record DFT relaxed all but the 60 held atoms of the slab's 123 (Si₄₅N₆₀H₁₈), in a periodic cell of 13.16 by 13.16 Å at 120° (1.50 nm²) that is 25 Å high. Any DFT that went into making the slab beforehand, as for its lattice constants, was done in our DFT code, another plane-wave PAW code.", "dft": "Plane-wave PAW DFT in VASP 6.6.1, with a cutoff of 500 eV, the Γ point alone, Gaussian smearing of 0.01 eV and a dipole correction. Each gas is one molecule in a box, at the same cutoff. The PAW datasets are VASP's Cl_h, H_GW, N_GW_new and Si, whose projectors are applied in real space on slabs. Structures were converged on r²SCAN+rVV10's own forces, to 0.03 eV/Å unless a doubt says otherwise, by our optimiser, in which a learned potential only chooses the next point. Each energy is then a single point from a fresh start, with its total moment held at a whole number. Where a closed shell on a slab had orbitals that polarise easily, or a narrow gap, a start with opposed moments was tried too, and a triplet if that won, if the gap was narrow or, in r²SCAN+rVV10, if one atom had filled and empty levels close together. A molecule with a small gap was tried at other total moments. Other methods began from r²SCAN+rVV10's moments, and on a slab kept an open shell's total. The lowest state is given, and that search can miss a lower one. The values in HSE06-D3(BJ), rev-vdW-DF2 and RPBE are such single points on r²SCAN+rVV10's structures, and not those methods' own minima or saddles. RPBE has no dispersion term, so can put a state that dispersion binds, as it does a large adsorbed molecule, far too high. Short launches in RPBE start each run, seed its spins, and print the charges of r²SCAN+rVV10's orbitals, which they then hold still. Their energies and forces, of which VASP can warn, aren't used.", "search": "Paths were searched with the potential PET-MAD (PET-MAD-S 1.6, learned from r²SCAN without spin), with D3(BJ) added. From 12 choices of reacting atoms it relaxed 221 poses with the bonds half made, tried to climb from 34 of them to saddles, and drove the bonds from 20 other starts, and found 19 paths, repeats included. The choices were of these sorts: with the molecule's Si brought to an N atom bonded to two Si, and its Cl to a Si atom bonded to three N, across the bond between those; with the molecule's Si brought to an N atom bonded to two Si, and its Cl to a Si atom bonded to three N; with the molecule's Si brought to an N atom bonded to three Si, and its Cl to a Si atom bonded to three N, across the bond between those; with the molecule's Si brought to an N atom bonded to three Si, and its Cl to a Si atom bonded to three N. A second learned potential made 146 further searches for saddles and relaxed 200 poses of the adsorbed gas. One of the lowest paths was then tried in DFT. A lower path, or another reaction altogether, may exist. Any barrier between the gas and the path's start wasn't searched for in DFT.", "zero_point_terms": "They are harmonic, from the vibrations of 10 atoms at and around the reacting bonds, with all the others held. Each is for r²SCAN+rVV10's own states, and needn't suit a method whose value is between others. DFT's are from central differences of 0.03 Å, which soften the turning of an X–H, so that a free H₂'s or HF's reads up to about 200i cm⁻¹. "}, "known_errors": ["This sort of step missed our check against measurements. Against 2 measured activation energies of water's and methanol's sticking on Si(001), with zero-point terms added, r²SCAN+rVV10 was off by 0.45 eV on average (123% of their mean size), and too low in each. On the same structures the error was 0.27 eV (74%) in HSE06-D3(BJ), 0.33 eV (92%) in rev-vdW-DF2, 0.15 eV (40%) in RPBE. An apparent activation energy of sticking is only a rough measure of the saddle's energy from the gas. No precursor was checked. These checks, and any counts of repeated searches, are from calculations in our DFT code, another code. On our DFT code's structures for 81 cases, VASP's barriers and energies differed from that code's by a mean 0.016 eV in r²SCAN+rVV10 (1.4% of their mean size), by 0.009 eV or less in HSE06-D3(BJ) and RPBE (under 1%), and by 0.031 eV in rev-vdW-DF2 (3%). In the 38 quickest of 64 cases that were repeated whole, r²SCAN+rVV10's values differed by a median 0.013 eV (1%). But three of those searches ended with another path or site, and had values up to fourfold, or 1.5 eV, apart.", "In 97 random steps of this kind, searched with one potential, a second search with twice the tries found a path more than 0.1 eV lower, or one with no barrier, in 16, where barriers averaged 0.9 eV. Three slower ones hadn't ended, and neither search can find a mechanism that wasn't among its routes.", "In our DFT code, a finer k-mesh moved barriers and reaction energies by under 0.01 eV on average (under 1%), and by 0.17 eV at most.", "Energies are electronic ones, extrapolated to no smearing, with no zero-point, thermal or entropy terms and no spin–orbit coupling. They hold for this slab and coverage, and the slab's size wasn't varied for this case."], "reacting_bonds": {"site_and_mechanism": "with the molecule's Si brought to an N atom bonded to two Si, and its Cl to a Si atom bonded to three N, across the bond between those", "bonds_to_form": ["Si124–N101", "Cl128–Si89"], "bonds_to_break": ["Si124–Cl128"], "bonds_free_to_break_or_stay": ["N101–Si89"]}, "outcome": "No barrier was found along this path. DFT followed it downhill to the reacted state. It starts 0.35 eV below the reactants apart, with the gas's nearest atom 3.6 Å from one of the surface's. The gas can also stop partly split, as the adsorbed complex, and the barrier from that is unknown.", "values": [{"quantity": "barrier from the path's start to its end", "definition": "No saddle was found, in r²SCAN+rVV10. The other methods didn't test that.", "eV": {"r²SCAN+rVV10": 0.0}}, {"quantity": "adsorption energy", "definition": "The energy of the adsorbed complex less that of the reactants apart. It's negative where the gas binds. Places near the reacting sites were searched, and DFT also began from the lowest pose of a separate search over the whole face. In that state Si124–Cl128 is already 26% longer than in the gas, so the molecule is partly split, and a whole one may bind far less.", "eV": {"r²SCAN+rVV10": -3.51, "HSE06-D3(BJ)": -3.75, "rev-vdW-DF2": -3.28, "RPBE": -1.92}, "agreement": "The slab's 3 methods with dispersion agree on the sign, and span 0.47 eV, or 13% of r²SCAN+rVV10's value. RPBE, without dispersion, has the same sign as r²SCAN+rVV10.", "zero_point_term_to_add_eV": {"r²SCAN+rVV10": 0.07}}, {"quantity": "reaction energy", "definition": "The energy of the path's end less that of the reactants apart. It's negative where the step releases energy. The product is the minimum in which this path ends, and may not be the lowest.", "eV": {"r²SCAN+rVV10": -4.04, "HSE06-D3(BJ)": -4.3, "rev-vdW-DF2": -3.77, "RPBE": -2.46}, "agreement": "The slab's 3 methods with dispersion agree on the sign, and span 0.53 eV, or 13% of r²SCAN+rVV10's value. RPBE, without dispersion, has the same sign as r²SCAN+rVV10.", "zero_point_term_to_add_eV": {"r²SCAN+rVV10": 0.07}}], "notes": ["A separate search over sites and conformers found no product of this equation alone that lies more than 0.05 eV below this path's.", "HSE06-D3(BJ)'s exact exchange is on VASP's coarser grid (PRECFOCK = Fast). "], "states": {"about": "All of these are r²SCAN+rVV10's, unless a key names another method. An atom's number is its place in the cell, and a bonded neighbour is any atom within about 1.3 times the sum of the covalent radii, which at a saddle can be a mere contact. Energies count from the surface before the step, with any arriving gas far away. Stiff vibrations are the harmonic ones above 1300 cm⁻¹, of the atoms around the reacting bonds alone. A slab's gap and edges are those of the whole thin slab at its k-points, surface states and underside included, so they aren't the material's own. Where a molecule has no bound empty level, its LUMO is a state of its box. The dipole is the whole cell's, and is positive where its positive end is on top. Bader's charges are from VASP's smooth valence density, in basins that critic2 found, and in tests lay up to 0.23 e from those of our DFT code (about 6% of Si's, and 10% of H's). ", "in_order": [{"state": "the surface before the step", "is": "a minimum", "lengths_Å": {"N101–Si89": 1.6}, "bonded_neighbours_Å": {"Si89": "N101 1.60, N83 1.70, N95 1.74", "N101": "Si89 1.60, Si65 1.68"}, "bader_charges_e": {"Si89": 2.91, "N101": -2.15}, "gap_eV": {"r²SCAN+rVV10": 2.87, "HSE06-D3(BJ)": 3.77}, "band_edges_from_the_vacuum_eV": {"r²SCAN+rVV10": {"highest_filled": -6.21, "lowest_empty": -3.34}, "HSE06-D3(BJ)": {"highest_filled": -6.76, "lowest_empty": -2.99}}, "dipole_e_Å": -1.16}, {"state": "the arriving gas", "is": "a molecule of SiH₂Cl₂", "lengths_Å": {"Si124–Cl128": 2.04}, "stiff_vibrations_per_cm": [2263, 2276], "bonded_neighbours_Å": {"Si124": "H125 1.47, H126 1.47, Cl127 2.04, Cl128 2.04", "Cl128": "Si124 2.04"}, "bader_charges_e": {"Si124": 2.75, "Cl128": -0.75}, "homo_lumo_gap_eV": {"r²SCAN+rVV10": 7.39, "HSE06-D3(BJ)": 8.03}}, {"state": "the adsorbed complex", "is": "a minimum off the path, the lowest that was found with the gas whole, which may lie at another site", "energy_eV": -3.51, "lengths_Å": {"Si124–Cl128": 2.57, "Si124–N100": 1.73, "Cl128–Si85": 2.11}, "stiff_vibrations_per_cm": [2291, 2364], "bonded_neighbours_Å": {"Si85": "N99 1.61, N79 1.75, N94 1.83, Cl128 2.11", "N100": "Si88 1.68, Si124 1.73, Si64 1.80", "Si124": "H126 1.46, H125 1.47, N100 1.73, Cl127 2.29, Cl128 2.57", "Cl128": "Si85 2.11, Si124 2.57"}, "bader_charges_e": {"Si85": 3.01, "N100": -2.29, "Si124": 2.71, "Cl128": -0.74, "sum over the atoms from the gas": 0.02}, "gap_eV": {"r²SCAN+rVV10": 2.09, "HSE06-D3(BJ)": 2.96}, "dipole_e_Å": -0.84, "other_bonds_since_the_reactants": "Si85–Cl128, Si92–Cl127 and N100–Si124 formed"}, {"state": "the path's start", "is": "no minimum, but the point from which DFT's free relaxation began, as the potential's search placed it", "energy_eV": -0.35, "lengths_Å": {"Si124–N101": 3.93, "Cl128–Si89": 3.57, "Si124–Cl128": 2.05, "N101–Si89": 1.6}}, {"state": "the path's end", "is": "a minimum", "energy_eV": -4.04, "lengths_Å": {"Si124–N101": 1.71, "Cl128–Si89": 2.03, "Si124–Cl128": 3.41, "N101–Si89": 1.74}, "stiff_vibrations_per_cm": [2292, 2358], "bonded_neighbours_Å": {"Si89": "N83 1.72, N101 1.74, N95 1.77, Cl128 2.03", "N101": "Si124 1.71, Si89 1.74, Si65 1.76", "Si124": "H126 1.46, H125 1.47, N101 1.71, Cl127 2.17", "Cl128": "Si89 2.03"}, "bader_charges_e": {"Si89": 3.04, "N101": -2.3, "Si124": 2.75, "Cl128": -0.74, "sum over the atoms from the gas": 0.03}, "gap_eV": {"r²SCAN+rVV10": 2.77, "HSE06-D3(BJ)": 3.66}, "dipole_e_Å": -0.83, "other_bonds_since_the_reactants": "Si93–Cl127 formed"}]}, "structures": {"about": "Positions in Å of the reacting groups and the atoms that hold them, with the vacuum along +z. The slab is periodic in its plane, so two bonded atoms may be printed a cell apart. The minima and saddles are r²SCAN+rVV10's.", "the path's start": "Si65 5.08 9.17 11.64; N83 4.32 12.42 11.56; Si89 3.88 11.37 12.81; Si93 7.95 9.07 12.81; N95 2.19 11.39 13.26; N101 4.64 9.98 13.05; Si124 4.47 9.62 16.96; H125 4.42 9.59 18.44; H126 3.42 8.78 16.35; Cl127 6.31 8.95 16.38; Cl128 4.20 11.56 16.36", "the path's end": "Si65 5.07 9.15 11.56; N83 4.40 12.37 11.62; Si89 3.93 11.58 13.07; Si93 7.88 9.11 12.95; N95 2.17 11.39 13.22; N101 4.53 9.95 13.03; Si124 4.65 9.03 14.46; H125 4.03 9.69 15.62; H126 4.38 7.60 14.36; Cl127 6.76 9.09 14.95; Cl128 4.51 12.42 14.81"}, "run_times": ["search for the step's paths with the learned potential PET-MAD and D3(BJ) (128 atoms): 5,703 s on 16 vCPUs (AMD EPYC).", "first guesses at the step's saddles with the learned potential PET-MAD and D3(BJ) (128 atoms): 640 s on 16 vCPUs (AMD EPYC).", "searches for saddles and their ends with a learned potential, and not DFT, 3 runs (128 atoms): 11 to 179 s each on one shared H100.", "turning groups about their bonds, with no energies: 2 s on 4 vCPUs (AMD EPYC).", "relaxations with a learned potential, and not DFT, 2 runs (128 atoms): 36 to 89 s each on one shared H100.", "checks of the proposed structures with the learned potential PET-MAD and D3(BJ), 2 runs (128 atoms): 30 to 1,197 s each on 8 vCPUs (AMD EPYC).", "r²SCAN+rVV10 relaxation in VASP, with the learned potential PET-MAD choosing the steps, 7 runs (123 to 128 atoms): 275 to 517 s each on 32 vCPUs (AMD EPYC, Intel Xeon).", "r²SCAN+rVV10 single point in VASP, after a rough start in RPBE, 9 runs (123 to 128 atoms): 283 to 374 s each on 32 vCPUs (AMD EPYC, Intel Xeon).", "r²SCAN+rVV10 relaxation of a molecule in VASP, with the learned potential PET-MAD choosing the steps (5 atoms): 144 s on 8 vCPUs (AMD EPYC).", "r²SCAN+rVV10 single point of a molecule in VASP, after a rough start in RPBE (5 atoms): 125 s on 8 vCPUs (AMD EPYC).", "r²SCAN+rVV10 search for saddles and their ends in VASP, with the learned potential PET-MAD choosing the steps (128 atoms): 1,355 s on 32 vCPUs (Intel Xeon).", "search for the lowest product with the learned potential PET-MAD and D3(BJ) (128 atoms): 423 s on 16 vCPUs (AMD EPYC).", "rev-vdW-DF2 single point of a molecule in VASP, after a rough start in RPBE (5 atoms): 38 s on 8 vCPUs (AMD EPYC).", "RPBE single point of a molecule in VASP, after a rough start in RPBE (5 atoms): 23 s on 8 vCPUs (AMD EPYC).", "HSE06-D3(BJ) single point of a molecule in VASP, after a rough start in RPBE (5 atoms): 33 s on 8 vCPUs (AMD EPYC).", "rev-vdW-DF2 single point in VASP, after a rough start in RPBE, 3 runs (123 to 128 atoms): 155 to 266 s each on 16 vCPUs (Intel Xeon).", "RPBE single point in VASP, after a rough start in RPBE, 3 runs (123 to 128 atoms): 122 to 203 s each on 16 vCPUs (Intel Xeon).", "HSE06-D3(BJ) single point in VASP, after a rough start in RPBE, 3 runs (123 to 128 atoms): 494 to 507 s each on 32 vCPUs (AMD EPYC).", "r²SCAN+rVV10 force constants by finite differences in VASP, 3 runs (123 to 128 atoms): 3,670 to 8,734 s each on 32 vCPUs (AMD EPYC).", "r²SCAN+rVV10 force constants by finite differences in VASP (5 atoms): 984 s on 8 vCPUs (Intel Xeon)."]}